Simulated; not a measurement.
{"property": "adsorption energy", "adsorbate": "HBr", "adsorbate_name": "hydrogen bromide", "adsorbate_formula": "HBr", "surface": "bare hexagonal La₂O₃(0001)", "series": ["Adsorption of the hydrides of Ge, As, Se and Br on bare hexagonal La₂O₃(0001), changing the element", "Adsorption of the hydrogen halides on bare hexagonal La₂O₃(0001), changing the halogen", "Adsorption of HBr on bare oxides, changing the oxide", "Adsorption of HBr on hexagonal La₂O₃(0001), changing how the surface is ended"], "definition": "The energy of the slab with one adsorbate, less those of the relaxed clean slab and the free adsorbate, so that a negative one means binding. It has no zero-point, thermal or spin–orbit term.", "method": "Plane-wave PAW DFT, with a dipole correction and Gaussian smearing of 0.01 eV, extrapolated to none. r²SCAN+rVV10 relaxed the slabs at a cutoff of 570 eV with the Γ point. rev-vdW-DF2, RPBE-D3, HSE06-D3 and ωB97M-V are self-consistent single points on those structures, at 510 eV (570 for ωB97M-V). D3 is the dftd3 library's, with zero damping for RPBE and Becke–Johnson damping for HSE06. The free adsorbate is in a box, at Γ. The DFT code's cutoffs are the middle of a smooth edge, and its single points have its search for lower electronic states. The slab's runs have no spin, and that with the adsorbate was tested for a magnetic state.", "slab": "The slab was cut from the bulk crystal, with 2 layers of five planes, of which the lowest is held. Its back is bare and relaxed. Its cell has 54 O and 36 La, and one adsorbate on one side, which is 0.83 per nm².", "search": "The learned potential PET-MAD with D3 proposed poses from 80 starts and 24 further moves, and a second search proposed other sites for a product. DFT took a few steps in 12 trials, and went on to relax 8. The search was for the whole molecule, and didn't look for its reactions, whose products may lie much lower. Starts were put in contact, so a barrier may lie between the gas and a structure here.", "known_errors": "Against 25 measured energies of small molecules on bare MgO, TiO₂ and ZnO, r²SCAN+rVV10 passed our check. It missed them by 0.12 eV on average (20% of their mean), always binding too strongly, and changes between like cases by 0.08 eV (23%). The other methods' errors in the energies were 9% in rev-vdW-DF2, 17% in RPBE-D3, 24% in HSE06-D3 and 19% in ωB97M-V. None of those adsorbates had Br, so this case counts as unchecked. In 76 adsorptions of molecules on silicon and, less often, its oxide and nitride, mostly weak ones, the mean differences from our values corrected to CCSD(T) were 8% (0.05 eV) for r²SCAN+rVV10, 10% for rev-vdW-DF2, 12% for ωB97M-V, 15% for RPBE-D3 and 17% for HSE06-D3. In 70 random cases, two searches that were at least as thorough as this one differed by over 0.05 eV in five (by up to 1.2 eV, or about 50%), and in a sixth only one of them found a minimum with the molecule whole. So a lower structure is missed in a few per cent or more. In 25 cases, 1.3 to 2 times the area moved the energy by 0.02 eV on average (1%), and 0.19 at most. In 27 cases on nine crystalline faces, a slab half as thick again moved it by 0.01 eV on average (1%) and 0.08 at most, but on rutile TiO₂(110) the thickness moved it by up to 0.3 eV (12%).", "adsorption_energy_eV": {"r²SCAN+rVV10": -0.32, "rev-vdW-DF2": -0.27, "RPBE-D3": -0.22, "HSE06-D3": -0.39, "ωB97M-V": -0.3}, "agreement": "The 5 functionals agree on the sign. They span 0.17 eV, or 53% of r²SCAN+rVV10's value.", "lower_product_from_another_start": {"about": "So in r²SCAN+rVV10 the whole adsorbate is at best metastable. The barrier to this wasn't calculated and may be high, and other products may lie lower.", "binding": "It is split into Br (bonded to the surface's La) and H (bonded to the surface's O). Within the adsorbate 1 Br–H bond opened. Within the slab 1 La–O bond formed.", "energy_from_the_same_zero_eV": {"r²SCAN+rVV10": -2.11, "rev-vdW-DF2": -1.82, "RPBE-D3": -1.79, "HSE06-D3": -2.33, "ωB97M-V": -2.13}}, "in_r²SCAN+rVV10": {"geometry": {"about": "A bond here is a distance within 0.4 Å of the sum of two covalent radii, or 0.3 Å with H.", "binding": "Its Br is bonded to 1 La of the surface.", "bonds_to_the_surface": {"adsorbate Br to surface La (which had bonds to 6 O)": {"ang": [3.37], "bond_index_ICOBI": [null]}}, "height_of_its_lowest_Br_over_the_outermost_O_ang": 2.62, "its_most_changed_bonds_free_and_adsorbed_ang": {"Br–H": [[1.418, 1.43]]}, "largest_move_in_the_slab_but_for_H_ang": {"O": 0.03}, "shortest_distance_to_its_periodic_images_ang": 11.02}, "parts_of_the_energy_eV": {"straining_the_slab": 0.01, "straining_the_adsorbate": 0.0, "joining_the_two_in_those_shapes": -0.33}, "rVV10's_term_within_the_whole_eV": -0.13, "bader_charges_e": {"net_on_the_adsorbate's_atoms": -0.01, "at_its_closest_bonds_before_and_after": {"adsorbate Br": [-0.13, -0.12], "surface La (which had bonds to 6 O)": [2.09, 2.08]}}, "dipole_of_the_free_adsorbate_debye": 0.83, "shift_of_the_vacuum_level_on_adsorption_eV": -0.22, "vibrations": {"about": "Harmonic and unscaled. The slab is fixed but for atoms bonded to the adsorbate (unless 6.5 or more times as heavy as their partner), so some modes are partly the slab's. The zero-point change is with all of it fixed. The adsorbed list has only modes with over 12% of their kinetic energy on the adsorbate. Modes against the surface are rough, and those under 100 cm⁻¹ aren't listed.", "free_per_cm": [2640], "adsorbed_per_cm": [2542, 364, 303], "change_of_zero_point_energy_on_adsorption_eV": 0.04}, "other_relaxed_structures": [{"binding": "Its Br is near enough to the surface's La for a long or partial bond.", "closest_bonds": ["adsorbate Br to surface La (which had bonds to 6 O), 3.50 Å"], "energy_from_the_same_zero_eV": -0.31}], "structure": {"about": "In Å, from the slab's nearest atom, with z along the outward normal.", "cell_ang": [[11.786, 0.0, 0.0], [-5.893, 10.207, 0.0], [0.0, 0.0, 27.0]], "adsorbate": ["Br -1.07 -0.67 2.63", "H -1.86 -1.17 3.71"], "nearest_atoms_of_the_slab": ["O 0.00 0.00 0.00", "La -1.99 -1.15 -0.57", "O -1.99 -3.42 0.00", "O -3.96 -0.01 0.00", "La 1.96 -1.15 -0.60", "La -0.02 2.27 -0.60", "O 1.95 -3.42 0.02", "O -1.98 3.39 0.02", "O -0.02 -2.29 -2.09", "O -1.99 1.13 -2.09"]}}, "orbital_levels_from_the_vacuum_eV": {"about": "A thin slab's edges differ from a thick crystal's, and may be those of either face. An empty level within 1.2 eV of the vacuum is left out.", "r²SCAN+rVV10": {"clean_slab_over_the_whole_zone": {"highest_filled": -5.74, "lowest_empty": -1.34}, "free_adsorbate": {"highest_filled": -7.74}, "clean_slab_on_the_mesh": {"highest_filled": -5.81, "lowest_empty": -1.34}, "with_the_adsorbate_on_the_mesh": {"highest_filled": -5.59, "shares_of_those_on_the_adsorbate": [0.0]}}, "HSE06": {"clean_slab_over_the_whole_zone": {"highest_filled": -6.36}, "free_adsorbate": {"highest_filled": -8.37}, "clean_slab_on_the_mesh": {"highest_filled": -6.44}, "with_the_adsorbate_on_the_mesh": {"highest_filled": -6.23, "shares_of_those_on_the_adsorbate": [0.0]}}}, "runs_below": "They are those on the slab with its adsorbate, and any that ran out of memory. The references' had like inputs, and are left out with their warnings. The first steps were stopped after six on purpose, which the DFT code can call a failure.", "run_times": ["search for poses with the learned potential PET-MAD-S 1.6.0 and D3 (92 atoms): 369 s on 16 vCPUs (Intel Xeon).", "r²SCAN+rVV10 first steps from several poses in the DFT code, 4 runs (92 atoms): 131 to 520 s each on 8 vCPUs (AMD EPYC, Intel Xeon).", "r²SCAN+rVV10 relaxation, 8 runs (92 atoms): 30 to 207 s each on 8 vCPUs (AMD EPYC, Intel Xeon).", "relaxations with a learned potential, and not DFT (92 atoms): 26 s on one shared H100.", "r²SCAN+rVV10 forces at displaced structures, for vibrations, in the DFT code (92 atoms): 327 s on 8 vCPUs (AMD EPYC).", "r²SCAN+rVV10 single point, 4 runs (92 atoms): 103 to 273 s each on 8 vCPUs (AMD EPYC, Intel Xeon).", "rev-vdW-DF2 and RPBE single points, 2 runs (92 atoms): 41 to 50 s each on 8 vCPUs (AMD EPYC).", "HSE06 single point, 2 runs (92 atoms): 12 to 13 s each on one H200.", "ωB97M-V single point, 2 runs (92 atoms): 20 to 21 s each on one H200."]}